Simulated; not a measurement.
{"formula": "ScTi3Ni4", "space_group": "R-3m", "property": "electric field gradients and quadrupole couplings", "method": {"name": "r²SCAN", "program": "our DFT code", "known_error": "In our tests on 74 crystals, none a known magnet or with a U, 83 quadrupole couplings lay typically 10% from the measured ones, but small ones can be far off, and in four salts with nearly degenerate d orbitals Fe's Mössbauer splittings were mostly 1.6 to 3 times too large."}, "notes": ["The gradients are for atoms at rest. Vzz is the tensor's principal value of largest size. A coupling is the size of eQVzz/h, for the isotope's tabulated quadrupole moment Q (Stone, IAEA, INDC(NDS)-0833, 2021). A site's number counts its element's sites in the structure's order.", "The gradients are those of the magnetic state, whose order, uneven filling of the orbitals or slight distortion can give a site a gradient or an asymmetry that the structure's symmetry forbids. Where it makes a site's atoms differ, the largest is given. An NQR line leaves out the hyperfine field of that order, which would split it."], "caution": "Some of these results are doubtful; see the notes after them.", "structure": {"cell": {"a": 4.207, "c": 22.13}, "sites": [["Sc", "3a", 0, 0, 0], ["Ti", "3b", 0, 0, 0.5], ["Ti", "6c", 0, 0, 0.2498], ["Ni", "6c", 0, 0, 0.1309], ["Ni", "6c", 0, 0, 0.3935]], "relaxed_in": "r²SCAN", "starting_structure": "a calculated one from the Alexandria database"}, "values": {"sites": {"Sc": {"Vzz_1e21_V_per_m2": -2.59, "asymmetry": 0.0, "Vzz_axis": "along c (towards a neighbouring Ni)", "isotope": "45Sc", "quadrupole_coupling_size_MHz": 13.8, "highest_NQR_line_MHz": 2.96}, "Ti1": {"Vzz_1e21_V_per_m2": -0.76, "asymmetry": 0.0, "isotope": "49Ti", "quadrupole_coupling_size_MHz": 4.57, "highest_NQR_line_MHz": 0.979}, "Ti2": {"Vzz_1e21_V_per_m2": 2.77, "asymmetry": 0.0, "isotope": "49Ti", "quadrupole_coupling_size_MHz": 16.5, "highest_NQR_line_MHz": 3.55}, "Ni1": {"Vzz_1e21_V_per_m2": -0.9, "asymmetry": 0.0, "isotope": "61Ni", "quadrupole_coupling_size_MHz": 3.54, "highest_NQR_line_MHz": 1.77}, "Ni2": {"Vzz_1e21_V_per_m2": 1.36, "asymmetry": 0.0, "isotope": "61Ni", "quadrupole_coupling_size_MHz": 5.35, "highest_NQR_line_MHz": 2.67}}}, "ground_state": {"method": "r²SCAN", "program": "our DFT code", "energy_above_hull_meV_per_atom": 51, "magnetic_order": "ferromagnetic", "kind_of_order_is_decided_in_this_method": false}, "notes_on_the_results": {"notes": ["The gradient at Ni1 and Ni2 is less sure than the known error says. In our repeats of gradients over 0.3 × 10²¹ V/m² that passed our other checks, our DFT code's and VASP's sizes differed by over a quarter at 17 of 48 sites of Ni and 12 of 44 of Ir, against 4% of all others.", "At Ti1, Ti2, Ni1 and Ni2, a coarser mesh of k-points may change the gradient by up to a quarter, or by 0.04 × 10²¹ V/m² where it is small.", "The remaining notes are on the crystal's structure and ground state.", "The magnetic order is undecided, since the lowest states are too close to rank with confidence. DFT often gives a metal weak moments that the real one lacks, so this one's may not be real."]}, "run_times": {"this_property": ["Our DFT code, r²SCAN single point with electric field gradients, 2 runs (8 atoms, spin-polarised): 60 s (1,728 k-points) and 79 s (4,000 k-points) on 16 vCPUs (AMD EPYC)."]}}